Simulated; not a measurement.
{"material": "amorphous Ge₂₃As₇Se₃₉S₃₁", "nominal_atomic_percent": {"As": 7.0, "Ge": 23.0, "S": 31.0, "Se": 39.0}, "how_its_cells_were_made": "A learned potential (a NEP) cooled 6 melts of about 100 atoms (starting temperature 1200 K) at 0.7 K/ps, under 0.3 GPa, and another, PET-MAD, annealed them. VASP, in r²SCAN+rVV10 without spin, then relaxed each glass's atoms and volume at 0 K. The melts were cooled under a load, which was chosen to bring six trial glasses near their measured densities. So fast a quench leaves more disorder than a real glass has, and the composition may really crystallise or unmix.", "cells": 6, "density": {"method": "The volume that VASP's r²SCAN+rVV10 gave after the learned potential's quench.", "known_error": "It was about 4% under the measured density in 32 chalcogenide glasses and films.", "g_per_cm3": 3.55}, "thermal_conductivity": {"method": "Calculated by the harmonic theory of Allen and Feldman, in r²SCAN+rVV10 without spin, by our plane-wave PAW DFT code. That relaxed each cell's atoms again at its volume, to 0.003 eV/Å, and found its force constants by perturbation theory, at 300 eV and Γ. They were interpolated to 4×4×4 wavevectors, with the long-ranged forces of the Born charges. A mode's diffusivity sums its couplings to the others by the heat flux, and we gave that sum's delta function a Gaussian's standard deviation of 0.49 to 0.51 meV, which is four spacings of the lower half of the modes. The modes have Bose–Einstein statistics, and the structure is frozen at every temperature. Anharmonicity, the long free paths of sound waves, any electrons' heat and a film's interfaces are left out.", "known_error": "It usually reads low, and it failed its check on changes. For about 35 chalcogenide glasses and films at room temperature, it gave a median of about 0.75 of the measured value, and 0.6 to 1.15 for eight in ten. Most bulk selenides read about 0.7, as did Ge₂Sb₂Te₅, the best-measured film, while one laboratory's films and two Te-rich glasses mostly read high. It followed the changes among bulk Ge–Ga–Se glasses, but among like tellurides it did worse than assuming none. Other temperatures are unchecked, and many such glasses soften or crystallise below 600 K.", "numerical_tests": "In tests on about ten chalcogenide cells, another k-point moved the value at 300 K by up to 4%, and the recommended 500 eV by about 1% at most. Leaving out the Born charges' forces lowered it by 2 to 6%. VASP's force constants, with our own sum, gave 7% more in one cell. Twice the atoms moved GeSe₂'s by −1 ± 3%.", "at_300_k_w_per_m_k": 0.146, "its_standard_error_over_the_cells": 0.004, "by_cell_at_300_k_w_per_m_k": {"1": 0.161, "2": 0.141, "3": 0.141, "4": 0.138, "5": 0.156, "6": 0.142}, "thermal_diffusivity_at_300_k_mm2_per_s": 0.113, "by_temperature_w_per_m_k": {"100 K": 0.127, "150 K": 0.137, "200 K": 0.142, "250 K": 0.145, "300 K": 0.146, "400 K": 0.148, "500 K": 0.149, "600 K": 0.149}}, "minimum_thermal_conductivity": {"method": "Cahill and Pohl's formula, for comparison, with the speeds of sound from Voigt's averages of VASP's r²SCAN+rVV10 elastic constants. For those a learned potential proposed how the ions follow a strain.", "known_error": "It reads high. For about 35 chalcogenides, the value at 300 K was a median 1.3 times the measured one, and 1.1 to 2.1 for eight in ten. Such cells' Young's moduli average about 14% under the measured ones, so the speeds are probably a little low.", "longitudinal_and_transverse_speeds_km_per_s": [2.28, 1.28], "at_300_k_w_per_m_k": 0.28, "at_high_temperature_w_per_m_k": 0.28}, "thermodynamics": {"method": "Our harmonic sums over the same r²SCAN+rVV10 modes of our DFT code, at constant volume.", "known_error": "They weren't checked against measurements. They leave out anharmonicity, expansion, the glass transition and the configurational entropy.", "heat_capacity_j_per_g_k": {"100 K": 0.238, "150 K": 0.297, "200 K": 0.332, "250 K": 0.352, "300 K": 0.365, "400 K": 0.378, "500 K": 0.385, "600 K": 0.389}, "vibrational_entropy_at_300_k_j_per_k_and_mole_of_atoms": 36.3, "zero_point_energy_mev_per_atom": 34.4}, "vibrations": {"method": "Our sums over the same harmonic r²SCAN+rVV10 modes and Allen–Feldman diffusivities of our DFT code, with the cells pooled. A participation ratio is 1 where all atoms share a mode's energy equally.", "known_error": "They weren't checked against measurements. In four cells of various glasses, VASP's wavenumbers agreed within about 5 cm⁻¹ (root mean square). So small a cell describes the lowest band poorly, and overstates a localised mode's participation ratio.", "columns": ["per cent of the modes", "their mean diffusivity in mm²/s", "per cent of the conductivity at 300 K", "their mean participation ratio at Γ", "per cent of the infrared intensity at Γ, by the Born charges of every cell"], "by_wavenumber_per_cm": {"0 to 50": [12.9, 0.322, 40.2, 0.4, 0.3], "50 to 100": [21.0, 0.172, 34.4, 0.41, 2.2], "100 to 150": [15.7, 0.094, 13.9, 0.34, 4.0], "150 to 200": [8.7, 0.042, 3.3, 0.18, 4.2], "200 to 250": [8.8, 0.02, 1.5, 0.11, 14.7], "250 to 300": [11.1, 0.028, 2.6, 0.13, 18.5], "300 to 350": [6.9, 0.024, 1.3, 0.08, 20.9], "350 to 400": [10.9, 0.031, 2.5, 0.09, 28.8], "400 to 450": [3.7, 0.013, 0.3, 0.06, 6.1], "450 to 500": [0.2, 0.0, 0.0, 0.02, 0.1], "500 to 550": [0.2, 0.0, 0.0, 0.02, 0.1]}}, "dielectric_response": {"method": "Perturbation theory in r²SCAN+rVV10 by our DFT code, on one shifted k-point, with the ions' part from the harmonic modes at Γ. One soft mode can dominate that part in a cell, so these are medians over every cell.", "known_error": "These weren't checked against measurements, and defect levels in a quenched cell's gap can inflate them. In 99 chalcogenide cells the electronic constant was a median 6% above that of a method in VASP, and the static one 9%.", "electronic_dielectric_constant": 5.55, "static_dielectric_constant": 7.44, "mean_born_charges_e": {"As": 1.76, "Ge": 2.46, "S": -1.18, "Se": -0.81}}, "run_times": ["r²SCAN+rVV10 relaxation, perturbation theory with a field and Allen–Feldman sums in our DFT code, 6 runs (99 to 101 atoms): 781 to 928 s each on 16 vCPUs (AMD EPYC)."]}